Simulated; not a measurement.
{"formula": "Cu2AsPO7", "space_group": "Cm", "property": "band gap", "method": {"name": "HSE06, without phonons or spin–orbit coupling", "program": "dft", "known_error": "In our tests on nine magnetic oxides of copper, HSE06's gap was always wider than the measured one, by 1.4 eV on average."}, "notes": ["Whether the gap is direct is judged in the zone of the magnetic cell, which is twice as large as the crystal's primitive cell and folds its bands.", "Excitations within a partly filled d shell can absorb light far below this gap.", "The remaining notes are on the crystal's structure and ground state.", "r²SCAN can choose the wrong magnetic order, or give one to a crystal that really has none."], "caution": "The crystal's structure or ground state is in some doubt; see the notes after the results.", "structure": {"cell": {"a": 7.025, "b": 8.171, "c": 4.745, "beta": 110.49}, "sites": [["Cu", "4b", 0, 0.1883, 0], ["As", "2a", 0.2862, 0, 0.6174], ["P", "2a", 0.6919, 0, 0.4362], ["O", "2a", 0.1159, 0, 0.2643], ["O", "2a", 0.5248, 0, 0.5888], ["O", "2a", 0.8909, 0, 0.7189], ["O", "4b", 0.1814, 0.3455, 0.2572], ["O", "4b", 0.2756, 0.169, 0.8086]], "relaxed_in": "r²SCAN", "starting_structure": "a calculated one from the Open Quantum Materials Database"}, "values": {"band_gap_eV": 4.18, "gap_type": "indirect", "least_direct_gap_eV": 4.27, "sizes_of_the_largest_moments_within_atomic_spheres_μB": {"Cu": 0.79}}, "ground_state": {"method": "r²SCAN", "program": "dft", "energy_above_hull_meV_per_atom": 8, "band_gap_eV": 1.46, "magnetic_order": "antiferromagnetic"}, "notes_on_the_results": {"notes": ["The remaining notes are on the crystal's structure and ground state.", "The crystal's relaxation moved far from the starting structure."]}, "run_times": {"this_property": ["HSE06 single point with band energies (22 atoms, 45 k-points, bands at 9 k-points, spin-polarised): 2.2 min on 16 vCPUs (AMD EPYC)."]}}